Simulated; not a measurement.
{"formula": "(O2)RuF5", "space_group": "Immm", "property": "band gap", "method": {"name": "HSE06, without phonons or spin–orbit coupling", "program": "dft", "known_error": "In our one test on a magnet of a 4d or 5d metal HSE06's gap was about 2 eV wider than the measured one, and in 44 magnetic insulators of 3d metals it missed by 0.7 eV on average."}, "notes": ["Whether the gap is direct is judged in the zone of the magnetic cell, which is twice as large as the crystal's primitive cell and folds its bands.", "The remaining notes are on the crystal's structure and ground state.", "r²SCAN+rVV10 can give a metal moments that are too large, or that the real one lacks, and can choose the wrong order."], "caution": "The crystal's structure or ground state is in some doubt; see the notes after the results.", "structure": {"cell": {"a": 3.974, "b": 7.338, "c": 8.197}, "sites": [["Ru", "2a", 0, 0, 0], ["O", "4f", 0.3504, 0.5, 0], ["F", "2b", 0, 0.5, 0.5], ["F", "8l", 0, 0.1776, 0.1585]], "relaxed_in": "r²SCAN+rVV10", "starting_structure": "a calculated one from the Alexandria database"}, "values": {"band_gap_eV": 0.08, "gap_type": "direct", "least_direct_gap_eV": 0.08}, "ground_state": {"method": "r²SCAN+rVV10", "program": "dft", "energy_above_hull_meV_per_atom": 67, "band_gap_eV": 0.0, "magnetic_order": "antiferromagnetic"}, "notes_on_the_results": {"notes": ["The remaining notes are on the crystal's structure and ground state.", "The crystal's O₂ or O₃ groups have unpaired electrons, which r²SCAN+rVV10 spreads into a band. The superoxides of K, Rb and Cs are really insulators (Kováčik et al., 2012, arXiv:1206.1423), and this crystal may well be one too.", "The ground state leaves out spin–orbit coupling, which is strong on Ru, and can change or remove the moments, and with them the order and any gap."]}, "run_times": {"this_property": ["HSE06 single point with band energies, 5 runs (16 atoms, 72 k-points, spin-polarised): from 4.9 min (bands at 4 k-points) to 8.3 min (bands at 6 k-points) on 16 vCPUs (AMD EPYC), summing to 30 min.", "PBEsol+U single point, 6 runs (16 atoms, 12 k-points, spin-polarised): 9 to 12 s each on 4 vCPUs (AMD EPYC), summing to 65 s.", "PBEsol+U search for the lowest filling of the orbitals (16 atoms, 12 k-points, spin-polarised, light settings): 8 s on 4 vCPUs (AMD EPYC).", "Together these used 8.0 vCPU-hours."]}}